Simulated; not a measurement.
{"formula": "SrAu2Si2", "space_group": "I4/mmm", "property": "Seebeck coefficient against doping and temperature", "of": {"carriers": "electrons"}, "method": {"name": "Boltzmann equation at a constant relaxation time, on r²SCAN's bands with spin–orbit coupling", "program": "The DFT code and BoltzTraP2 26.3.1", "known_error": "In our tests on six undoped semimetals at 300 K, it had the wrong sign in four, and missed the measured coefficients by 9 to 177 μV/K. In later tests with the DFT code on ScAs and WSi₂, whose bands overlap by over 1 eV, it had the right signs, and missed their small coefficients by up to 7 μV/K. Our only test on a doped crystal whose bands overlap by over 0.1 eV in r²SCAN was Cu₃SbSe₄, which is really a semiconductor, and there it missed measured coefficients by up to 340 μV/K."}, "notes": ["Each mass is that of one parabolic band with as many electrons and the same conductivity or Seebeck coefficient. Those are of the electrons alone, and count the undoped crystal's own among them.", "The values without an axis are for grains of all orientations side by side.", "While one sign of carrier conducts, the coefficient depends on how the relaxation time changes with energy, and not on its length. The second set of values has scattering in proportion to the density of states, which in doped crystals missed measurements by more, nearly always falling short, and sometimes had the wrong sign. Among undoped semimetals it had the measured sign in CoSi, NbP, NbAs, TaAs and ScAs, but on r²SCAN's bands not in Fe₂VAl.", "Doping only moves the Fermi level in the static crystal's bands, which is crude at 10²¹ per cm³. Phonon drag and polarons are left out, and whether the crystal can be so doped or so heated isn't calculated."], "caution": "Some of these results are doubtful; see the notes after them.", "structure": {"cell": {"a": 4.429, "c": 10.126}, "sites": [["Sr", "2a", 0, 0, 0], ["Au", "4d", 0, 0.5, 0.25], ["Si", "4e", 0, 0, 0.3829]], "relaxed_in": "r²SCAN", "starting_structure": "a calculated one from the Materials Project"}, "values": {"seebeck_coefficient_microvolt_per_K": null}, "ground_state": {"method": "r²SCAN", "program": "dft", "energy_above_hull_meV_per_atom": 7, "magnetic_order": "none"}, "notes_on_the_results": {"notes": ["The interpolation misses further points by about 16 meV, which is more than our check allows. So the figures are only a guide, and aren't counted as this crystal's values.", "The undoped crystal's own electrons and holes change the coefficient by 10 μV/K or more up to 10²¹ per cm³ at 300 K, up to 10²¹ at 600 K and up to 10²¹ at 900 K, and the second set's often at heavier doping and lower temperature too. Those values hang on the overlap, and on giving electrons and holes the same relaxation time. r²SCAN can close a real gap.", "The bands have an overlap of 3.15 eV, against an overlap of 2.99 eV without spin–orbit coupling. A narrow gap or an overlap can change much with the method, and these results with it.", "Within 0.3 eV of their bottom, the conduction bands have minima at the zone-boundary point k = (0.5, 0.5, 0.5) (2 valleys). Here k is in the reciprocal axes of the conventional cell. Valleys with a barrier of under 15 meV between them count as one.", "BoltzTraP2 interpolated the bands from 802 k-points that symmetry leaves distinct, and misses further points in and around the overlap by about 16 meV.", "If the real crystal has a gap, even HSE06 may leave it too narrow or closed, since the structure was relaxed without one, which can move the bonds that set it.", "The undoped values hang on the overlap, and the coefficient above all on the assumption that electrons and holes have the same relaxation time.", "The highest power factor is sought among the dopings of 10¹⁷ to 10²¹ per cm³ that give the coefficient the carriers' own sign, and leave the Fermi level within 0.5 eV of the overlap. At 300, 600 and 900 K its coefficient is under 100 μV/K in size, so the carriers' own conduction of heat would leave a poor thermoelectric.", "The remaining notes are on the crystal's structure and ground state.", "Learned potentials relaxed some other structures of this formula and put them higher, and DFT didn't calculate them, so one may still be lower."]}, "run_times": {"this_property": ["r²SCAN+SOC single point with band energies, 4 runs (5 atoms, 512 k-points): from 11 s (bands at 48 k-points) to 30 s (bands at 264 k-points) on 16 vCPUs (AMD EPYC), summing to 75 s.", "BoltzTraP2, band interpolation and Boltzmann transport (5 atoms, 7 bands, 802 irreducible k-points): 33 s on 4 vCPUs (AMD EPYC).", "BoltzTraP2, band interpolation and search for valleys (5 atoms, 7 bands, 802 irreducible k-points): 26 s on 4 vCPUs (AMD EPYC).", "Together these used 24 vCPU-minutes."]}}